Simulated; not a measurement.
{"formula": "Ga2S3", "space_group": "R-3m", "property": "Seebeck coefficient against doping and temperature", "of": {"carriers": "electrons"}, "method": {"name": "Boltzmann equation at a constant relaxation time, on r²SCAN's bands with spin–orbit coupling and without rVV10", "program": "The DFT code and BoltzTraP2 26.3.1", "known_error": "In our tests on 18 doped crystals with gaps under 1 eV in r²SCAN, it missed 76 measured coefficients by 24 μV/K in the median, and nine in ten by under 100. Our checks add no k-points between the lines that a note describes, so a value can occasionally be off by several times what they show, above all where many bands cross near an edge, as in a supercell."}, "notes": ["The undoped values hang on the gap, and the coefficient above all on the assumption that electrons and holes have the same relaxation time. At 300 K they hold only for a perfect crystal, since a real one's defects can outnumber so few carriers.", "Each mass is that of one parabolic band with as many electrons and the same conductivity or Seebeck coefficient. Those are of the electrons alone, and count the undoped crystal's own among them.", "The values without an axis are for grains of all orientations side by side.", "While one sign of carrier conducts, the coefficient depends on how the relaxation time changes with energy, and not on its length. The second set of values has scattering in proportion to the density of states, which in doped crystals missed measurements by more, nearly always falling short, and sometimes had the wrong sign.", "The highest power factor is sought among the dopings of 10¹⁷ to 10²¹ per cm³ that give the coefficient the carriers' own sign, and leave the Fermi level within 0.5 eV of the gap.", "Doping only moves the Fermi level in the static crystal's bands, which is crude at 10²¹ per cm³. Phonon drag and polarons are left out, and whether the crystal can be so doped or so heated isn't calculated."], "caution": "Some of these results are doubtful; see the notes after them.", "structure": {"cell": {"a": 3.527, "c": 26.258}, "sites": [["Ga", "6c", 0, 0, 0.3979], ["S", "3a", 0, 0, 0], ["S", "6c", 0, 0, 0.2256]], "relaxed_in": "r²SCAN+rVV10", "starting_structure": "a calculated one from the Materials Cloud three-dimensional crystals database, as copied in the data set Massive Atomic Diversity"}, "values": {"net_doping_per_cm3": [1e+18, 1e+19, 1e+20, 1e+21], "seebeck_coefficient_microvolt_per_K": {"300 K": [-428, -236, -83, -27], "600 K": [-363, -323, -149, -51], "900 K": [-182, -255, -197, -72]}, "seebeck_coefficient_with_scattering_by_density_of_states_microvolt_per_K": {"300 K": [-380, -190, -50, -11], "600 K": [-420, -271, -99, -22], "900 K": [-306, -278, -138, -36]}, "seebeck_coefficient_by_axis_microvolt_per_K": {"a": {"300 K": [-430, -238, -86, -31], "600 K": [-435, -329, -154, -57], "900 K": [-266, -301, -206, -79]}, "c": {"300 K": [-422, -230, -75, -2], "600 K": [-189, -303, -131, -10], "900 K": [12, -124, -164, -22]}}, "conductivity_over_relaxation_time_1e18_per_ohm_m_s": {"300 K": [0.11, 1.1, 9.8, 72], "600 K": [0.17, 1.0, 9.4, 71], "900 K": [1.2, 1.6, 8.9, 69]}, "conductivity_over_relaxation_time_by_axis_1e18_per_ohm_m_s": {"a": {"300 K": [0.12, 1.2, 11, 94], "600 K": [0.18, 1.1, 11, 93], "900 K": [1.2, 1.8, 10, 92]}, "c": {"300 K": [0.087, 0.85, 7.3, 27], "600 K": [0.15, 0.75, 6.6, 26], "900 K": [1.0, 1.2, 5.7, 25]}}, "undoped_seebeck_coefficient_microvolt_per_K": {"300 K": -458, "600 K": -241, "900 K": -169}, "undoped_seebeck_coefficient_with_scattering_by_density_of_states_microvolt_per_K": {"300 K": -871, "600 K": -449, "900 K": -309}, "undoped_seebeck_coefficient_by_axis_microvolt_per_K": {"a": {"300 K": -794, "600 K": -394, "900 K": -259}, "c": {"300 K": 56, "600 K": 39, "900 K": 31}}, "undoped_conductivity_over_relaxation_time_1e18_per_ohm_m_s": {"300 K": 0.00031, "600 K": 0.12, "900 K": 1.1}, "undoped_conductivity_over_relaxation_time_by_axis_1e18_per_ohm_m_s": {"a": {"300 K": 0.00028, "600 K": 0.12, "900 K": 1.2}, "c": {"300 K": 0.00036, "600 K": 0.13, "900 K": 1.0}}, "undoped_carriers_of_each_sign_per_cm3": {"300 K": 2200000000000000.0, "600 K": 9.5e+17, "900 K": 9.5e+18}, "fermi_level_above_the_conduction_band_bottom_eV": {"300 K": [-0.06, 0.0, 0.12, 0.45], "600 K": [-0.16, -0.06, 0.1, 0.45], "900 K": [-0.15, -0.11, 0.06, 0.43]}, "conductivity_mass_in_electron_masses": {"300 K": [0.26, 0.27, 0.29, 0.39], "600 K": [0.28, 0.29, 0.3, 0.4], "900 K": [0.31, 0.31, 0.32, 0.41]}, "seebeck_mass_in_electron_masses": {"300 K": [0.6, 0.6, 0.63, 0.9], "600 K": [0.63, 0.63, 0.65, 0.86], "900 K": [0.66, 0.66, 0.68, 0.83]}, "highest_power_factor_over_relaxation_time_1e10_W_per_m_K2_s": {"300 K": 7.4, "600 K": 21, "900 K": 40}, "doping_at_that_power_factor_per_cm3": {"300 K": 4e+19, "600 K": 1e+20, "900 K": 4e+20}, "seebeck_coefficient_at_that_power_factor_microvolt_per_K": {"300 K": -135, "600 K": -128, "900 K": -115}, "gap_of_these_bands_eV": 0.53}, "ground_state": {"method": "r²SCAN+rVV10", "program": "dft", "energy_above_hull_meV_per_atom": 144, "magnetic_order": "none"}, "notes_on_the_results": {"notes": ["The undoped crystal's own electrons and holes change the coefficient by 10 μV/K or more up to 10¹⁸ per cm³ at 600 K and up to 10¹⁹ at 900 K, and the second set's often at heavier doping and lower temperature too. Those values hang on the gap, and on giving electrons and holes the same relaxation time. r²SCAN usually makes a gap too narrow. HSE06 gives these bands a gap of 1.01 eV.", "The bands have a gap of 0.53 eV, against a gap of 0.53 eV without spin–orbit coupling.", "Within 0.3 eV of their bottom, the conduction bands have minima at the zone-boundary point k = (0.5, 0, 0.5) (3 valleys). Here k is in the reciprocal axes of the conventional cell. Valleys with a barrier of under 15 meV between them count as one. Where two bands cross, the interpolation can make the crossing look like a valley.", "The sums count the calculated bands' states within 1.2 eV of the band edges, with BoltzTraP2's limit on the Fermi function's argument (fd._FD_XMAX) set to 60. For the second set, our script finds the mean squared velocity at each energy in bins of 0.005 meV, on up to eight randomly shifted k-meshes.", "BoltzTraP2 interpolated the bands from 2,386 k-points that symmetry leaves distinct, and misses further points near the edges by about 1 meV. The crystal's lattice planes lie up to 8.8 Å apart, so each k-point near a band edge was put on a line of 16 across the zone, at right angles to those planes. As a check, the sums were repeated with lines of half as many, and with a Fourier series that is smoother from one line to the next, each time with other random shifts. That changes the given tables of Seebeck coefficients and conductivities by 4% or less, with a coefficient's size taken as at least 86 μV/K and at most 500.", "The remaining notes are on the crystal's structure and ground state.", "The crystal lies 144 meV per atom above another structure of this formula, a measured one (COD 8101056) in space group Cc.", "At its size, the gap in r²SCAN+rVV10 is typically 20 to 40% too narrow, by our tests, and can be under half the real one."]}, "run_times": {"this_property": ["r²SCAN single point, 2 runs (5 atoms): 2 s (100 k-points) and 5 s (512 k-points) on 4 vCPUs.", "r²SCAN single point with band energies, 2 runs (5 atoms, 338 k-points): 4 s (bands at 51 k-points) and 5 s (bands at 144 k-points) on 4 vCPUs.", "r²SCAN+SOC single point with band energies, 3 runs (5 atoms, 256 k-points): from 5 s (bands at 60 k-points) to 14 s (bands at 254 k-points) on 16 vCPUs (AMD EPYC), summing to 29 s.", "r²SCAN+SOC single point with band energies, 8 runs (5 atoms, 256 k-points): from 59 s (bands at 239 k-points) to 1.8 min (bands at 238 k-points) on 4 vCPUs (Intel Xeon), summing to 9.8 min.", "BoltzTraP2, band interpolation and Boltzmann transport, 3 runs (5 atoms, 8 bands): from 20 s (1,202 irreducible k-points) to 55 s (2,386 irreducible k-points) on 4 vCPUs (AMD EPYC), summing to 1.8 min.", "BoltzTraP2, band interpolation and search for valleys (5 atoms, 8 bands, 487 irreducible k-points): 8 s on 4 vCPUs (AMD EPYC).", "Together these used 56 vCPU-minutes."]}}